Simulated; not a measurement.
{"formula": "C5H13KN2O9P2", "space_group": "P-1", "property": "Bader charges", "method": {"name": "r²SCAN+rVV10, with Bader's analysis of the density", "program": "our DFT code", "known_error": "In our tests on over 100 crystals, our DFT code's and VASP's mean charges of an element differed by 0.01 e in the median, and by about 0.3 e at most, in perchlorates, where our DFT code's match a calculation with all the electrons."}, "notes": ["Sites are numbered by element in the order of the structure's list, and are given only where an element's atoms differ by 0.05 e or more.", "A Bader charge is not an oxidation state: in a salt it's usually smaller, and in an alloy it also counts how the atoms share the space.", "Our own script averages the atoms' charges, and gives any maximum of the density on a bond between two like atoms of a non-metal or metalloid to those atoms.", "The remaining notes are on the crystal's structure and ground state.", "The gap in r²SCAN+rVV10 is typically 20 to 30% too narrow, by our tests."], "structure": {"cell": {"a": 6.864, "b": 6.852, "c": 13.231, "alpha": 94.15, "beta": 104.1, "gamma": 93.01}, "sites": [["K", "2i", 0.2029, 0.2911, 0.4488], ["C", "2i", 0.2543, 0.2291, 0.9809], ["C", "2i", 0.2734, 0.2893, 0.8877], ["C", "2i", 0.3584, 0.8273, 0.2419], ["C", "2i", 0.4219, 0.7379, 0.0129], ["C", "2i", 0.4282, 0.6443, 0.1907], ["P", "2i", 0.2135, 0.7464, 0.3348], ["P", "2i", 0.426, 0.9942, 0.6946], ["O", "2i", 0.0055, 0.7913, 0.8301], ["O", "2i", 0.0868, 0.5618, 0.2847], ["O", "2i", 0.1, 0.9168, 0.3621], ["O", "2i", 0.1726, 0.5621, 0.6003], ["O", "2i", 0.2253, 0.9116, 0.1593], ["O", "2i", 0.2617, 0.1252, 0.6362], ["O", "2i", 0.3578, 0.8959, 0.7802], ["O", "2i", 0.3776, 0.6907, 0.4325], ["O", "2i", 0.4911, 0.8534, 0.618], ["N", "2i", 0.4459, 0.2143, 0.041], ["N", "2i", 0.4771, 0.3092, 0.8933], ["H", "2i", 0.0378, 0.3369, 0.2088], ["H", "2i", 0.1234, 0.8381, 0.8066], ["H", "2i", 0.1181, 0.5168, 0.6566], ["H", "2i", 0.123, 0.1955, 0.0092], ["H", "2i", 0.1147, 0.1041, 0.6423], ["H", "2i", 0.1612, 0.3217, 0.8195], ["H", "2i", 0.1552, 0.0208, 0.1842], ["H", "2i", 0.2933, 0.6468, 0.6307], ["H", "2i", 0.2607, 0.739, 0.9852], ["H", "2i", 0.2961, 0.544, 0.1562], ["H", "2i", 0.4004, 0.7756, 0.5007], ["H", "2i", 0.465, 0.4287, 0.752], ["H", "2i", 0.4936, 0.1658, 0.1164]], "relaxed_in": "r²SCAN+rVV10", "starting_structure": "a measured one from the Crystallography Open Database"}, "values": {"mean_charges_e": {"K": 0.89, "C": 0.33, "P": 3.63, "O": -1.43, "N": -1.35, "H": 0.44}, "charges_of_unlike_sites_e": {"C1": 0.41, "C2": 0.37, "C3": -0.59, "C4": 1.1, "C5": 0.34, "O1": -1.27, "O2": -1.55, "O3": -1.53, "O4": -1.25, "O5": -1.18, "O6": -1.5, "O7": -1.54, "O8": -1.48, "O9": -1.54, "H1": 0.63, "H2": 0.63, "H3": 0.61, "H4": 0.16, "H5": 0.68, "H6": 0.19, "H7": 0.64, "H8": 0.61, "H9": 0.2, "H10": 0.08, "H11": 0.67, "H12": 0.09, "H13": 0.58}, "mean_basin_volumes_Å3": {"K": 19.2, "C": 9.2, "P": 3.5, "O": 17.5, "N": 11.8, "H": 3.3}}, "ground_state": {"method": "r²SCAN+rVV10", "program": "our DFT code", "energy_above_hull_meV_per_atom": 177, "magnetic_order": "none"}, "run_times": {"this_property": ["Our DFT code, r²SCAN+rVV10 single point with Bader charges (64 atoms, 72 k-points): 50 s on 16 vCPUs (AMD EPYC)."]}}